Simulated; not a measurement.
{"material": "amorphous Ta₅₆Ga₃₀Hf₁₄ oxide", "nominal_atomic_percent": {"Ga": 9.58, "Hf": 4.47, "O": 68.05, "Ta": 17.89}, "how_its_cells_were_made": "The learned potential PET-MAD-S 1.6 cooled 6 melts of about 100 atoms (starting temperature 4100 to 4500 K) at 90 to 98 K/ps, with its pressure corrected to DFT's, to 45% of their starting temperature, and then to 300 K in a few ps. VASP, in r²SCAN+rVV10 without spin, then relaxed each glass's atoms and volume at 0 K. Springs kept the hot anions from pairing. So fast a quench leaves more disorder than a real glass has, and the composition may really crystallise or unmix.", "cell": "Number 4 of 6. One cell's values scatter about the glass's.", "atoms_in_the_cell": {"Ga": 9, "Hf": 5, "O": 66, "Ta": 17}, "structure": {"method": "A learned potential's quench, last relaxed in r²SCAN+rVV10 by our DFT code.", "cubic_cell_side_angstrom": 10.847, "positions_angstrom": {"Ga": [[10.75, 4.55, 0.44], [3.48, 5.74, 8.44], [6.34, 4.69, 1.04], [6.04, 7.46, 3.29], [0.75, 5.95, 9.03], [1.89, 0.7, 9.75], [3.04, 1.06, 4.87], [5.04, 4.78, 4.04], [4.71, 10.04, 9.51]], "Hf": [[10.56, 3.02, 8.68], [0.66, 6.58, 3.16], [2.38, 5.57, 5.7], [7.76, 8.69, 5.98], [7.77, 3.26, 3.96]], "O": [[8.11, 7.93, 9.6], [7.3, 10.79, 5.59], [9.48, 4.2, 4.49], [7.28, 10.26, 2.75], [1.73, 1.93, 5.72], [0.37, 9.92, 6.29], [6.67, 4.66, 2.86], [3.36, 8.91, 5.11], [5.06, 4.88, 8.35], [8.59, 2.22, 2.38], [10.37, 6.28, 10.66], [1.69, 4.06, 4.3], [3.26, 1.87, 3.18], [5.4, 0.45, 1.13], [10.56, 3.41, 6.62], [9.35, 9.25, 4.57], [1.09, 1.73, 8.53], [6.01, 3.51, 4.99], [8.12, 2.27, 5.75], [0.83, 8.59, 3.54], [8.54, 0.63, 0.34], [2.65, 6.41, 9.93], [7.84, 5.39, 0.28], [0.27, 6.02, 5.26], [7.73, 7.72, 4.06], [4.42, 8.51, 10.47], [10.14, 10.11, 9.29], [2.48, 6.8, 4.11], [0.94, 4.25, 9.82], [5.26, 6.47, 4.61], [8.14, 10.08, 7.72], [6.51, 10.47, 9.74], [9.04, 7.2, 6.47], [10.06, 10.55, 2.54], [2.06, 9.91, 8.83], [10.2, 1.17, 4.73], [2.73, 2.41, 0.9], [3.63, 0.51, 10.31], [0.94, 4.86, 1.92], [0.73, 0.69, 0.34], [8.94, 9.06, 0.72], [4.93, 5.77, 0.6], [4.55, 9.67, 7.71], [9.75, 7.16, 2.24], [1.96, 10.63, 4.06], [9.97, 2.91, 0.12], [7.22, 7.63, 1.72], [7.59, 4.84, 6.64], [5.85, 9.02, 4.84], [9.98, 5.17, 8.14], [0.52, 7.58, 8.25], [4.43, 7.91, 2.4], [6.37, 1.7, 3.26], [1.88, 5.18, 7.62], [3.8, 4.49, 2.71], [3.51, 6.96, 6.98], [6.15, 2.3, 7.6], [2.09, 7.34, 1.71], [6.46, 2.9, 0.61], [4.71, 0.86, 5.49], [4.34, 10.39, 3.19], [2.57, 9.96, 1.59], [6.36, 7.72, 6.97], [4.07, 4.47, 5.92], [8.91, 1.83, 8.38], [0.51, 2.33, 2.71]], "Ta": [[5.88, 0.08, 4.25], [8.67, 7.04, 0.39], [2.84, 8.79, 3.29], [3.58, 0.65, 1.54], [9.49, 5.43, 6.34], [0.28, 2.81, 4.95], [8.61, 8.9, 2.72], [7.04, 1.35, 1.37], [2.32, 3.45, 2.41], [5.87, 4.04, 6.87], [7.67, 1.2, 7.15], [4.67, 8.36, 6.42], [10.25, 1.35, 1.41], [0.5, 9.38, 8.08], [3.69, 7.15, 0.6], [0.09, 10.29, 4.41], [8.28, 9.82, 9.79]]}}, "density": {"method": "The volume that VASP's r²SCAN+rVV10 gave after the learned potential's quench.", "known_error": "It was 4% from the measured density (root mean square) in 45 oxide glasses and dense films.", "g_per_cm3": 7.35}, "thermal_conductivity": {"method": "Calculated by the harmonic theory of Allen and Feldman, in r²SCAN+rVV10 without spin, by our plane-wave PAW DFT code. That relaxed the cell's atoms again at its volume, to 0.003 eV/Å, and found its force constants by perturbation theory, at 500 eV and Γ. They were interpolated to 4×4×4 wavevectors, with the long-ranged forces of the Born charges. A mode's diffusivity sums its couplings to the others by the heat flux, and we gave that sum's delta function a Gaussian's standard deviation of 1.1 meV, which is four spacings of the lower half of the modes. The modes have Bose–Einstein statistics, and the structure is frozen at every temperature. Anharmonicity, the long free paths of sound waves, any electrons' heat and a film's interfaces are left out.", "known_error": "It usually reads low, and it failed its check on films. For about 55 bulk oxide glasses at room temperature, it gave a median 0.8 of the measured value, and 0.65 to 1.1 for eight in ten. About a quarter of those were measured as diffusivities, which we multiplied by our own heat capacities. For 19 oxide and nitride films the median was 0.8 too, but that range was 0.5 to 1.6, and it predicted the changes between one laboratory's films no better than assuming none. In–Zn and In–Ga–Zn oxides read 0.45 to 0.75, and no oxide of Hf or Zr could be checked. Other temperatures are nearly unchecked, and the cold values can be much lower still, as Si₃N₄'s was at 100 K.", "at_300_k_w_per_m_k": 0.705, "along_x_y_and_z_at_300_k_w_per_m_k": [0.776, 0.686, 0.653], "by_temperature_w_per_m_k": {"100 K": 0.354, "150 K": 0.48, "200 K": 0.577, "250 K": 0.65, "300 K": 0.705, "400 K": 0.778, "500 K": 0.821, "600 K": 0.848}}, "dielectric_response": {"method": "Perturbation theory in r²SCAN+rVV10 by our DFT code, on a shifted 2×2×2 mesh, with the ions' part from the harmonic modes at Γ. One soft mode can dominate that part in a cell.", "known_error": "These weren't themselves checked against measurements. In 356 oxide cells both constants were a median 2% above those of a method in VASP, whose static constant erred by about 25% against measured oxides. That one was 1.6 to 1.8 times too high for five of nine films with much La or Zr, and only 0.4 to 0.6 of the four highest measured constants, those of Nb₂O₅, SrTa₂O₆, LaLuO₃ and a bismuth borate.", "electronic_dielectric_constant": 4.06, "static_dielectric_constant": 15.7, "mean_born_charges_e": {"Ga": 3.32, "Hf": 5.19, "O": -2.31, "Ta": 5.7}}, "run_times": ["r²SCAN+rVV10 relaxation, perturbation theory with a field and Allen–Feldman sums in our DFT code (97 atoms): 655 s on 16 vCPUs (AMD EPYC)."]}